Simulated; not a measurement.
{"formula": "ScTi5Pd6", "space_group": "Immm", "property": "plasma frequency and Fermi velocity", "method": {"name": "r²SCAN", "program": "The DFT code and BoltzTraP2 26.3.1", "known_error": "In our tests on 28 metals, its plasma frequencies missed the measured ones by 13% in the median and were mostly too high, most of all in the magnets Fe and FeSn, at 1.7 and 2.6 times the measured."}, "notes": ["BoltzTraP2 interpolated the bands from 1728 irreducible k-points. The sums over the Fermi surface are at 300 K, without spin–orbit coupling. The plasma frequency is Drude's, unscreened. All electrons are taken to have one mean free path λ, which isn't calculated. Correlations that make electrons heavier are left out.", "These are the figures of the magnetic order that is given, and can change much with that order.", "The remaining notes are on the crystal's structure and ground state.", "r²SCAN can give a metal moments that are too large, or that the real one lacks, and can choose the wrong order."], "caution": "The crystal's structure or ground state is in some doubt; see the notes after the results.", "values": {"plasma_frequency_eV": 3.35, "rms_fermi_velocity_1e5_m_per_s": 2.88, "resistivity_times_mean_free_path_1e-16_ohm_m2": 14.6, "lowest_plasma_frequency_eV": 3.12, "highest_plasma_frequency_eV": 3.49, "resistivity_times_mean_free_path_along_best_axis_1e-16_ohm_m2": 12.5, "resistivity_times_mean_free_path_along_worst_axis_1e-16_ohm_m2": 18.1}, "structure": {"cell": {"a": 4.109, "b": 7.562, "c": 12.259}, "sites": [["Sc", "2a", 0, 0, 0], ["Ti", "2d", 0.5, 0, 0.5], ["Ti", "4i", 0, 0, 0.3403], ["Ti", "4j", 0.5, 0, 0.1832], ["Pd", "4h", 0, 0.2579, 0.5], ["Pd", "8l", 0, 0.2433, 0.1678]], "relaxed_in": "r²SCAN", "starting_structure": "a calculated one from the Alexandria database"}, "ground_state": {"method": "r²SCAN", "program": "dft", "energy_above_hull_meV_per_atom": 46, "magnetic_order": "antiferromagnetic", "kind_of_order_is_decided_in_this_method": false}, "notes_on_the_results": {"notes": ["The plasma frequency is 3.49 eV along a, 3.42 along b and 3.12 along c, with a root mean square of 3.35. On their own k-mesh, these sums have 0.82 states per eV and atom at the Fermi level.", "The resistivity times λ is 12.5 × 10⁻¹⁶ Ω m² along b, 14.1 along a and 18.1 along c, with a harmonic mean of 14.6.", "The remaining notes are on the crystal's structure and ground state.", "The magnetic order is undecided, since the lowest states are too close to rank with confidence."]}, "run_times": {"this_property": ["r²SCAN single point with band energies, 23 runs (24 atoms, 288 k-points, spin-polarised): from 39 s (bands at 48 k-points) to 4.2 min (bands at 216 k-points) on 16 vCPUs, summing to 63 min.", "BoltzTraP2, band interpolation and Boltzmann transport, 5 runs (24 atoms): from 5 s (38 bands, 48 irreducible k-points) to 28 s (42 bands, 1,728 irreducible k-points) on 4 vCPUs (AMD EPYC), summing to 54 s.", "Together these used 17 vCPU-hours."]}}